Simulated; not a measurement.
{"formula": "Mn5Fe(PO4)6", "space_group": "P1", "property": "relaxed structure and formation energy", "method": {"name": "r²SCAN+U (U = 1.7 eV on Mn and 2.5 eV on Fe)", "program": "dft", "known_error": "On oxides and halides with a U in our tests, it missed measured formation enthalpies by 0.03 eV per atom and volumes by 1% on average. Its competing phases and elements may have used any of our builds. Put on one zero, their energies agreed within 0.13 meV per atom in nine of ten, but about one magnetic run in fifty ended in another state."}, "notes": ["A learned potential took the relaxation's first steps, and DFT finished it. No distortion of lower symmetry was looked for, except any that an order of spins or orbitals brings, so the crystal may be unstable against one.", "The hull is built from a list of measured and predicted phases of these elements, in the same method. Most of those were relaxed by a learned potential and then loosely by DFT, which in a few left the potential's cell as it was.", "The energies of the metals with a U, and of O₂, F₂ and Cl₂, each have a shift that is fitted to measured formation enthalpies.", "A label such as Mn1 counts that element's sites, in the structure's order.", "The formation energy is relative to Mn's fitted energy, Fe's fitted energy, black P (measured enthalpies usually start from red P or else from white P, which lies higher) and O₂'s fitted energy.", "In our tests on oxides, the gap in r²SCAN with a U missed measured ones by 0.5 eV on average, and was about as often too wide as too narrow.", "r²SCAN+U can choose the wrong magnetic order, or give one to a crystal that really has none.", "With a U, an order of the d orbitals can distort a crystal far more than it really does."], "caution": "Some of these results are doubtful; see the notes after them.", "structure": {"cell": {"a": 8.411, "b": 8.438, "c": 8.47, "alpha": 60.41, "beta": 60.43, "gamma": 89.81}, "sites": [["Mn", "1a", 0, 0, 0], ["Mn", "1a", 0.0663, 0.352, 0.2981], ["Mn", "1a", 0.1404, 0.7118, 0.5774], ["Mn", "1a", 0.5006, 0.4968, 0.0051], ["Mn", "1a", 0.5728, 0.855, 0.2921], ["Fe", "1a", 0.6354, 0.2101, 0.5825], ["P", "1a", 0.3168, 0.1027, 0.0875], ["P", "1a", 0.3195, 0.8109, 0.7927], ["P", "1a", 0.3201, 0.4025, 0.4921], ["P", "1a", 0.8147, 0.6014, 0.5111], ["P", "1a", 0.8215, 0.8909, 0.7909], ["P", "1a", 0.8266, 0.3206, 0.0731], ["O", "1a", 0.0014, 0.6728, 0.4808], ["O", "1a", 0.0061, 0.4804, 0.852], ["O", "1a", 0.0075, 0.8529, 0.6721], ["O", "1a", 0.1325, 0.0553, 0.1059], ["O", "1a", 0.1364, 0.8414, 0.9285], ["O", "1a", 0.137, 0.2447, 0.6939], ["O", "1a", 0.3103, 0.2713, 0.118], ["O", "1a", 0.3132, 0.6131, 0.9632], ["O", "1a", 0.317, 0.4316, 0.2966], ["O", "1a", 0.3254, 0.7904, 0.6168], ["O", "1a", 0.3246, 0.9357, 0.2773], ["O", "1a", 0.3288, 0.5998, 0.4661], ["O", "1a", 0.4988, 0.15, 0.878], ["O", "1a", 0.5021, 0.9714, 0.6611], ["O", "1a", 0.5039, 0.3708, 0.4734], ["O", "1a", 0.6348, 0.5259, 0.7396], ["O", "1a", 0.637, 0.3555, 0.1064], ["O", "1a", 0.6393, 0.7325, 0.9067], ["O", "1a", 0.7857, 0.7616, 0.3454], ["O", "1a", 0.8044, 0.9013, 0.9757], ["O", "1a", 0.8114, 0.1259, 0.0966], ["O", "1a", 0.8372, 0.0854, 0.613], ["O", "1a", 0.8386, 0.4384, 0.4757], ["O", "1a", 0.844, 0.3024, 0.2527]], "relaxed_in": "r²SCAN+U (U = 1.7 eV on Mn and 2.5 eV on Fe)", "before_relaxation": {"source": "a calculated one from the Materials Project", "space_group": "R3", "cell": {"a": 8.575, "c": 21.133}, "sites": [["Mn", "3a", 0, 0, 0], ["Mn", "3a", 0, 0, 0.1435], ["Mn", "3a", 0, 0, 0.2873], ["Mn", "3a", 0, 0, 0.5001], ["Mn", "3a", 0, 0, 0.6449], ["Fe", "3a", 0, 0, 0.7884], ["P", "9b", 0.0413, 0.3744, 0.5613], ["P", "9b", 0.0451, 0.6667, 0.0596], ["O", "9b", 0.0057, 0.8136, 0.3321], ["O", "9b", 0.0082, 0.2022, 0.8338], ["O", "9b", 0.0189, 0.1825, 0.5654], ["O", "9b", 0.0262, 0.839, 0.0641], ["O", "9b", 0.1414, 0.4651, 0.6221], ["O", "9b", 0.1435, 0.676, 0.121], ["O", "9b", 0.1682, 0.6898, 0.388], ["O", "9b", 0.1731, 0.4852, 0.8913]]}}, "values": {"formation_energy_eV_per_atom": -2.268, "energy_above_hull_meV_per_atom": 48, "band_gap_eV": 0.76, "gap_is_direct": false, "least_direct_gap_eV": 0.8, "density_g_per_cm3": 3.47, "volume_Å3_per_atom": 11.98, "magnetic_order": "ferrimagnetic", "kind_of_order_is_decided_in_this_method": true, "net_moment_μB_per_formula_unit": 1.0, "dimensions_of_bonding": 3, "is_polar": true, "nearest_neighbours_Å": {"P–O": 1.5, "Mn–O": 1.83, "Fe–O": 1.92}, "neighbours": {"Mn1": "6 O at 1.89 to 2.20 Å [MnO₆ octahedron, uneven bonds, angles 79 to 100°]", "Mn2 and Mn5": "6 O at 2.11 to 2.29 Å", "Mn3 and Mn4": "6 O at 1.83 to 1.95 Å [MnO₆ octahedron, angles 80 to 97°]", "Fe": "6 O at 1.92 to 2.12 Å [FeO₆ octahedron, uneven bonds, angles 78 to 100°]", "P1, P2, P3, P4, P5 and P6": "4 O at 1.50 to 1.56 Å", "O1, O2, O3, O4, O5, O6, O16, O17 and O18": "1 P at 1.50 to 1.53 Å and 1 Mn at 1.83 to 2.02 Å (P–O–Mn 149 to 156°)", "O7, O8, O9, O10, O11, O12 and O21": "1 P at 1.55 to 1.56 Å and 2 Mn (1 at 1.92 to 1.97 and 1 at 2.21 to 2.29 Å)", "O13, O14 and O15": "1 P at 1.51 Å and 1 Fe at 1.92 to 1.94 Å (P–O–Fe 150 to 152°)", "O19 and O20": "1 P at 1.52 to 1.55 Å and 2 Mn at 1.99 to 2.22 Å", "O22, O23 and O24": "1 P at 1.53 to 1.54 Å, 1 Fe at 2.05 to 2.12 Å and 1 Mn at 2.17 to 2.22 Å"}, "shortest_distances_of_other_pairs_Å": {"Mn–Mn": 2.97, "Mn–Fe": 2.99}, "lowest_mixture_of_other_formulas": [{"formula": "MnPO4", "space_group": "P2_1/c", "share_of_atoms": 0.833, "formation_energy_eV_per_atom": -2.34, "structure_is_by_analogy": true}, {"formula": "FePO4", "space_group": "P-1", "share_of_atoms": 0.167, "formation_energy_eV_per_atom": -2.197, "structure_is_from": "the Materials Project"}], "energy_above_that_mixture_meV_per_atom": 48}, "notes_on_the_results": {"notes": ["The crystal's relaxation began in space group R3 with 36 atoms in the primitive cell, and didn't keep that symmetry.", "Through their 6 O, Mn1, Mn3 and Mn4 each share a face with 1 Mn, and corners with 6 P. Through its 6 O, Mn2 shares faces with 1 Mn and 1 Fe, and corners with 6 P. Through its 6 O, Mn5 shares faces with 2 Mn, and corners with 6 P. Through its 6 O, Fe shares a face with 1 Mn, and corners with 6 P. Through its 4 O, each P shares corners with 5 Mn and 1 Fe.", "The FePO₄ in the mixture lies 17 meV per atom below a measured form, which is in space group P3_121 (COD 1518115).", "No other structure of this formula was found to lie lower.", "Occupations of the d shells' natural orbitals, out of 1 for each spin, with U = 2.5 eV on Fe and 1.7 eV on Mn: Mn1, majority 0.99 × 3, 0.97, 0.39 and minority 0.22, 0.15, 0.08, 0.07, 0.06; Mn5, majority 1.00 × 2, 0.99 × 2, 0.98 and minority 0.08, 0.07, 0.02 × 3; Mn3, majority 0.99 × 3, 0.46 × 2 and minority 0.29, 0.28, 0.15, 0.14, 0.12; Mn4, majority 0.99 × 3, 0.48, 0.46 and minority 0.29, 0.28, 0.15, 0.14, 0.11. Other sites are left out.", "The electrons with a U may settle in several states, and this is the lowest that a search found in this cell. The orbitals with a U have less symmetry than the starting structure, and the atoms were free to follow.", "The band gap is indirect, from the zone-boundary point k = (0.5, 0, 0) to the zone-boundary point k = (0, 0, 0.5). Both edges of the gap belong to the minority spin. The least direct gap within one spin lies at a point near k = (0.02, 0.01, 0.34). Here k is in the reciprocal axes of the conventional cell."]}, "run_times": {"relaxation_and_ground_state": ["The learned potential PET-OMat, first guess at the structure, which DFT may not use (36 atoms): 10 s on 4 vCPUs (AMD EPYC).", "r²SCAN+U single point (36 atoms, 3×3×3 k-mesh, spin-polarised): 37 s on 16 vCPUs (AMD EPYC).", "r²SCAN+U search for the lowest filling of the orbitals, 3 runs (36 atoms, spin-polarised, light settings): from 95 s (8 k-points) to 37 min (9 k-points) on 4 vCPUs (AMD EPYC), summing to 46 min.", "r²SCAN+U single point, 63 runs (spin-polarised): from 21 s (36 atoms, 3×3×3 k-mesh, light settings) to 3.1 min (36 atoms, 192 k-points) on 16 vCPUs (AMD EPYC), summing to 49 min.", "r²SCAN+U relaxation, 9 runs (spin-polarised): from 90 s (36 atoms, 48 k-points, 7 steps) to 8.8 min (36 atoms, 98 k-points, 19 steps) on 16 vCPUs (AMD EPYC), summing to 27 min.", "r²SCAN+U single point with band energies, 3 runs (36 atoms, 5×5×5 k-mesh, spin-polarised): from 1.9 min (bands at 15 k-points) to 4.6 min (bands at 230 k-points) on 16 vCPUs (AMD EPYC), summing to 9.4 min.", "Together these used 26 vCPU-hours."]}}